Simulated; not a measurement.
{"formula": "NiSi2P3", "space_group": "Imm2", "property": "surface energy and work function", "of": {"face": "(0 1 0)", "termination": "SiP, with NiP at 1.81 Å beneath it as cut"}, "method": {"name": "r²SCAN on a slab", "program": "dft", "known_error": "In our r²SCAN tests, work functions were 0.2 eV too low on average and up to 0.7 (37 faces of 16 crystals), and five elements' mean surface energies within 21% of measurement; compounds' are untested."}, "notes": ["The surface stress is rough: in our test on one face of a metal, it went from 0.8 to 1.9 N/m with the mesh and the thickness.", "The cut breaks 10.8 Si–P (2.28 Å) bonds per nm², for the two new faces together.", "The slab is bare and stoichiometric. A learned potential (PET-OMat) chose its cut and starting positions, from which r²SCAN relaxed it. A reconstruction may have been missed, and no other thickness was tried."], "structure": {"cell": {"a": 3.511, "b": 11.086, "c": 5.284}, "sites": [["Ni", "2a", 0, 0, 0], ["Si", "4d", 0, 0.3352, 0.0098], ["P", "2b", 0, 0.5, 0.2585], ["P", "4d", 0, 0.162, 0.2408]], "relaxed_in": "r²SCAN", "starting_structure": "a calculated one from the Materials Project", "slab": {"atoms": 18, "thickness_A": 16.6, "surface_cell": {"a": 3.51, "b": 5.28, "gamma": 90.0}}}, "values": {"surface_energy_J_per_m2": 0.99, "work_function_eV": 5.6, "tensile_surface_stress_averaged_over_directions_N_per_m": 3.8, "outer_atoms_move_out_from_slab_middle_A": {"P": 0.46, "Si": -0.59}}, "ground_state": {"method": "r²SCAN", "program": "dft", "energy_above_hull_meV_per_atom": 5, "magnetic_order": "none"}, "run_times": {"this_property": ["The learned potential PET-OMat, first guess at the structure, which DFT may not use (6 atoms): 8 s on 4 vCPUs (AMD EPYC).", "The learned potential PET-OMat, screening and relaxations of candidate slabs, 3 runs (at most 112 atoms): from 44 s (1 face) to 4.4 min (14 faces) on 16 vCPUs (AMD EPYC), summing to 7.9 min.", "r²SCAN relaxation in a fixed cell (18 atoms, 77 k-points, cell with vacuum, 6 steps): 58 s on 4 vCPUs (Intel Xeon 6975P-C).", "r²SCAN relaxation in a fixed cell, 2 runs (cell with vacuum): 2.0 min (60 atoms, 24 k-points, 7 steps) and 2.6 min (36 atoms, 36 k-points, 10 steps) on 16 vCPUs.", "r²SCAN single point, 3 runs: from 63 s (18 atoms, 176 k-points, cell with vacuum) to 2.0 min (12 atoms, 1,056 k-points) on 4 vCPUs, summing to 4.3 min.", "r²SCAN single point, 3 runs: from 43 s (12 atoms, 1,008 k-points) to 83 s (36 atoms, 72 k-points, cell with vacuum) on 16 vCPUs, summing to 3.3 min.", "Together these used 4.6 vCPU-hours.", "These runs were for 3 cuts of its faces together."]}}